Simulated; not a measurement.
{"formula": "Ga2Te5", "space_group": "Cc", "property": "band gap under pressure", "method": {"name": "r²SCAN+rVV10, from cells of slightly less and more volume with the shape and atoms relaxed, at 0 K", "program": "dft", "known_error": "In our tests of r²SCAN on nine mostly stiff crystals without moments, the gap's dE/d ln V was on average 1.0 eV from the measured one and its dE/dP 7 meV per GPa, though a soft crystal's error per GPa can be many times that."}, "notes": ["Its molecules, chains or layers are only weakly bound to one another, so the modulus, and any slope per GPa, is rough.", "The slopes leave out spin–orbit coupling, which can change them.", "The remaining notes are on the crystal's structure and ground state.", "Without spin–orbit coupling, a narrow gap in r²SCAN+rVV10 of a compound of Sb, Te, Hg or Tl can be too wide as well as too narrow."], "caution": "Some of these results are doubtful; see the notes after them.", "structure": {"cell": {"a": 4.163, "b": 16.073, "c": 13.542, "beta": 90.15}, "sites": [["Ga", "4a", 0, 0.0042, 0], ["Ga", "4a", 0.0011, 0.3869, 0.6572], ["Te", "4a", 0.0011, 0.3083, 0.0809], ["Te", "4a", 0.001, 0.2391, 0.731], ["Te", "4a", 0.0014, 0.0139, 0.1981], ["Te", "4a", 0.4987, 0.3558, 0.9294], ["Te", "4a", 0.4996, 0.1031, 0.9584]], "relaxed_in": "r²SCAN+rVV10", "starting_structure": "a calculated one from the Open Quantum Materials Database"}, "values": {"gap_slope_with_pressure_meV_per_GPa": -39.6, "gap_slope_with_log_volume_eV": 0.74, "least_direct_gap_slope_with_log_volume_eV": null, "hydrostatic_bulk_modulus_GPa": 18.6}, "ground_state": {"method": "r²SCAN+rVV10", "program": "dft", "energy_above_hull_meV_per_atom": 8, "band_gap_eV": 0.94, "band_gap_with_spin_orbit_eV": 0.88, "magnetic_order": "none"}, "notes_on_the_results": {"notes": ["With 2% less and more volume (steps of 0.02 in ln V), and the shape and atoms relaxed, the pressure changes by +0.41 and −0.34 GPa, which is a bulk modulus of 18.6 GPa. Each 1% of volume changes a by 0.10%, b by 0.40% and c by 0.51%, and the angles too.", "The r²SCAN+rVV10 gap changes by −15 meV when squeezed and by +15 meV when stretched, so dE/d ln V is 0.74 eV and dE/dP is −39.6 meV per GPa.", "The least direct gap changes by −19 meV when squeezed and by −5 meV when stretched. Those make no single slope. The squeezed side alone gives a dE/d ln V of 0.93 eV and the stretched side −0.25, and neither counts as a result.", "A slope of under 1 eV in the volume is within the method's error, so even its sign is unsure.", "The remaining notes are on the crystal's structure and ground state.", "The crystal's structure is within 0.1 Å of space group Cmc2_1.", "The crystal lies 8 meV per atom above another structure of this formula, one from the Materials Project in space group I4/m."]}, "run_times": {"this_property": ["r²SCAN+rVV10 relaxation in a fixed cell, 7 runs (14 atoms, 96 k-points): from 36 s (3 steps) to 83 s (8 steps) on 16 vCPUs (AMD EPYC), summing to 6.1 min.", "r²SCAN+rVV10 single point with band energies, 3 runs (14 atoms, bands at 46 k-points): from 17 s to 22 s (both of those: 24 k-points) on 16 vCPUs (AMD EPYC), summing to 61 s.", "Together these used 1.9 vCPU-hours."]}}